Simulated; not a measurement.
{"formula": "C9H15N3O6S", "space_group": "P-1", "property": "Bader charges", "method": {"name": "r²SCAN+rVV10, with Bader's analysis of the density", "program": "our DFT code", "known_error": "In our tests on over 100 crystals, our DFT code's and VASP's mean charges of an element differed by 0.01 e in the median, and by about 0.3 e at most, in perchlorates, where our DFT code's match a calculation with all the electrons."}, "notes": ["Sites are numbered by element in the order of the structure's list, and are given only where an element's atoms differ by 0.05 e or more.", "A Bader charge is not an oxidation state: in a salt it's usually smaller, and in an alloy it also counts how the atoms share the space.", "Our own script averages the atoms' charges, and gives any maximum of the density on a bond between two like atoms of a non-metal or metalloid to those atoms.", "The remaining notes are on the crystal's structure and ground state.", "In a crystal of molecules, the gap in r²SCAN+rVV10 was typically 35 to 45% narrower than by G₀W₀ in our tests."], "structure": {"cell": {"a": 5.542, "b": 10.569, "c": 11.091, "alpha": 67.17, "beta": 79.54, "gamma": 82.86}, "sites": [["C", "2i", 0.0162, 0.3368, 0.4233], ["C", "2i", 0.0444, 0.5546, 0.1844], ["C", "2i", 0.1233, 0.5466, 0.7894], ["C", "2i", 0.1702, 0.8586, 0.7112], ["C", "2i", 0.1787, 0.4352, 0.3983], ["C", "2i", 0.1892, 0.5464, 0.2763], ["C", "2i", 0.285, 0.7674, 0.6329], ["C", "2i", 0.2991, 0.8455, 0.4836], ["C", "2i", 0.36, 0.6601, 0.2443], ["H", "2i", 0.0566, 0.6387, 0.0893], ["H", "2i", 0.004, 0.162, 0.8423], ["H", "2i", 0.2094, 0.0537, 0.1637], ["H", "2i", 0.2226, 0.0492, 0.8049], ["H", "2i", 0.2328, 0.0951, 0.935], ["H", "2i", 0.2929, 0.4285, 0.4705], ["H", "2i", 0.3142, 0.9557, 0.4529], ["H", "2i", 0.2923, 0.2112, 0.7782], ["H", "2i", 0.2801, 0.2544, 0.1534], ["H", "2i", 0.3407, 0.9357, 0.1146], ["H", "2i", 0.3226, 0.3933, 0.0071], ["H", "2i", 0.4503, 0.8033, 0.4296], ["H", "2i", 0.4683, 0.729, 0.6581], ["H", "2i", 0.4667, 0.6534, 0.8898], ["H", "2i", 0.4954, 0.2464, 0.0293], ["O", "2i", 0.0615, 0.1343, 0.2639], ["O", "2i", 0.2571, 0.5487, 0.8691], ["O", "2i", 0.3123, 0.0355, 0.0892], ["O", "2i", 0.3308, 0.7658, 0.141], ["O", "2i", 0.3167, 0.9203, 0.7383], ["O", "2i", 0.5153, 0.6435, 0.3186], ["N", "2i", 0.1347, 0.6509, 0.6657], ["N", "2i", 0.1868, 0.1293, 0.8396], ["N", "2i", 0.4065, 0.3101, 0.0758], ["S", "2i", 0.0142, 0.8165, 0.4409]], "relaxed_in": "r²SCAN+rVV10", "starting_structure": "a measured one from the Crystallography Open Database"}, "values": {"mean_charges_e": {"C": 0.6, "H": 0.39, "O": -1.28, "N": -1.25, "S": 0.2}, "charges_of_unlike_sites_e": {"C1": 0.25, "C2": -0.02, "C3": 1.33, "C4": 1.78, "C5": 0.04, "C6": -0.02, "C7": 0.34, "C8": -0.1, "C9": 1.75, "H1": 0.08, "H2": 0.48, "H3": 0.63, "H4": 0.52, "H5": 0.53, "H6": 0.13, "H7": 0.12, "H8": 0.5, "H9": 0.52, "H10": 0.63, "H11": 0.51, "H12": 0.09, "H13": 0.08, "H14": 0.51, "H15": 0.51, "N1": -1.29, "N2": -1.24, "N3": -1.21}, "mean_basin_volumes_Å3": {"C": 7.9, "H": 3.5, "O": 16.8, "N": 14.1, "S": 24.1}}, "ground_state": {"method": "r²SCAN+rVV10", "program": "our DFT code", "energy_above_hull_meV_per_atom": 113, "magnetic_order": "none"}, "notes_on_the_results": {"notes": ["The remaining notes are on the crystal's structure and ground state.", "Its volume ends 6% smaller than in the measured structure from which it began. The calculation leaves out thermal and zero-point expansion."]}, "run_times": {"this_property": ["Our DFT code, r²SCAN+rVV10 single point with Bader charges (68 atoms, 72 k-points): 62 s on 16 vCPUs (Intel Xeon)."]}}